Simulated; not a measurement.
{"series": "NH₃ splitting across Se–Se in amorphous films", "what_changes": "the film", "about": "These values are gathered from the members' own records, and the series may have further members that aren't given here. A pair of members is compared in the methods that have both. The methods disagree on it if two put it in opposite orders, each by more than any stated margin, and it's otherwise too close to tell if one is within that margin. Signs are counted likewise. A percentage is null where the mean size is within the margin. Agreement between methods doesn't show that they're right.", "quantities": [{"quantity": "the lowest energy of reaction, in eV", "methods_and_checks": ["Plane-wave PAW DFT in VASP 6.6.1, at Γ, in periodic amorphous cells with no surface, which a learned potential quenched or annealed and DFT relaxed. The learned potential PET-MAD searched the bonds, and r²SCAN+rVV10 repeated a few. The other methods are single points at its structures. A molecule H–Y splits across a bond M–X, to give M–Y and X–H. It reacts, with no second one to help it, and energies have no zero-point term. A top is a path's highest saddle, and its barrier counts from the lowest minimum found before it, inside the film. A lowest value is among the few bonds that DFT repeated, and a typical one is a mean over about three near the potential's median. Energies over the free gas include the strain of making room in a cell of fixed volume, which a surface would spare, and which can outweigh the bonds' own energies in a dense film or for a large molecule. At a metal, Y usually ends among several cations, of which M is only one and needn't be the nearest, so a film's different bonds can give much the same products. In a silicate X may have no second Si, so that the reaction there cuts no bridge between two Si. These reactions missed our thin check against measurements: the lowest energies of reaction were about 1.1 eV (530%) too low, the measured ones lay between our lowest and typical ones, and one of three orders was wrong. In small molecules all four functionals put such tops about 0.2 eV (15%) under CCSD(T)'s, so their agreement doesn't bound the error. A typical value is also unsure by about 0.2 eV (11 to 27%), from the choice of bonds. In films with a metal, a harder search moved values by up to 0.4 eV (about half their size), and a large molecule's typical ones by far more."], "members": [{"member": "amorphous As₂Se₃", "r²SCAN+rVV10": 0.93, "r²SCAN": 1.2, "rev-vdW-DF2": 1.0, "PBE0-D3(BJ)": 0.87}, {"member": "amorphous GeSe₂", "r²SCAN+rVV10": 0.63, "r²SCAN": 0.85, "rev-vdW-DF2": 0.73, "PBE0-D3(BJ)": 0.58}], "agreement": {"margin": 0.1, "all methods": {"on_each_member's_sign": {"agree": 2, "disagree": 0}, "on_each_pair's_order": {"agree": 1, "disagree": 0}}, "r²SCAN against r²SCAN+rVV10": {"on_each_member's_sign": {"agree": 2, "disagree": 0}, "on_each_pair's_order": {"agree": 1, "disagree": 0}, "mean_difference": 0.245, "mean_absolute_difference_as_percent_of_the_mean_size": 31.4, "mean_absolute_difference_in_changes_between_members_as_percent_of_their_mean_size": 16.7}, "rev-vdW-DF2 against r²SCAN+rVV10": {"on_each_member's_sign": {"agree": 2, "disagree": 0}, "on_each_pair's_order": {"agree": 1, "disagree": 0}, "mean_difference": 0.085, "mean_absolute_difference_as_percent_of_the_mean_size": 10.9, "mean_absolute_difference_in_changes_between_members_as_percent_of_their_mean_size": 10.0}, "PBE0-D3(BJ) against r²SCAN+rVV10": {"on_each_member's_sign": {"agree": 2, "disagree": 0}, "on_each_pair's_order": {"agree": 1, "disagree": 0}, "mean_difference": -0.055, "mean_absolute_difference_as_percent_of_the_mean_size": 7.1, "mean_absolute_difference_in_changes_between_members_as_percent_of_their_mean_size": 3.3}}}, {"quantity": "a typical top over the free gas, in eV", "methods_and_checks": ["Plane-wave PAW DFT in VASP 6.6.1, at Γ, in periodic amorphous cells with no surface, which a learned potential quenched or annealed and DFT relaxed. The learned potential PET-MAD searched the bonds, and r²SCAN+rVV10 repeated a few. The other methods are single points at its structures. A molecule H–Y splits across a bond M–X, to give M–Y and X–H. It reacts, with no second one to help it, and energies have no zero-point term. A top is a path's highest saddle, and its barrier counts from the lowest minimum found before it, inside the film. A lowest value is among the few bonds that DFT repeated, and a typical one is a mean over about three near the potential's median. Energies over the free gas include the strain of making room in a cell of fixed volume, which a surface would spare, and which can outweigh the bonds' own energies in a dense film or for a large molecule. At a metal, Y usually ends among several cations, of which M is only one and needn't be the nearest, so a film's different bonds can give much the same products. In a silicate X may have no second Si, so that the reaction there cuts no bridge between two Si. These reactions missed our thin check against measurements: the lowest energies of reaction were about 1.1 eV (530%) too low, the measured ones lay between our lowest and typical ones, and one of three orders was wrong. In small molecules all four functionals put such tops about 0.2 eV (15%) under CCSD(T)'s, so their agreement doesn't bound the error. A typical value is also unsure by about 0.2 eV (11 to 27%), from the choice of bonds. In films with a metal, a harder search moved values by up to 0.4 eV (about half their size), and a large molecule's typical ones by far more."], "members": [{"member": "amorphous As₂Se₃", "note": "It's over 2 bonds. The potential found a path of this reaction's own at only 8 of 32 random bonds. A doubt at one of them: The path's stretches weren't all joined by saddles' own descents, so it may have a further hump. A doubt at one of them: The path's stretches weren't all joined by saddles' own descents, so it may have a further hump. The path's own end is only 0.14 eV under its top, so the way on to the products' lowest form may pass higher. ", "r²SCAN+rVV10": 1.97, "r²SCAN": 2.23, "rev-vdW-DF2": 1.87, "PBE0-D3(BJ)": 2.03}, {"member": "amorphous GeSe₂", "note": "It's over 3 bonds. The potential found a path of this reaction's own at only 15 of 30 random bonds. A doubt at one of them: The path's stretches weren't all joined by saddles' own descents, so it may have a further hump. A doubt at one of them: The path's stretches weren't all joined by saddles' own descents, so it may have a further hump. The path's own end is only 0.06 eV under its top, so the way on to the products' lowest form may pass higher. A doubt at one of them: With the gas taken from the path's start, the film relaxes to a form 0.52 eV over its first, so energies over the bare film may be too high by as much, and the barrier off by as much.", "r²SCAN+rVV10": 1.47, "r²SCAN": 1.7, "rev-vdW-DF2": 1.45, "PBE0-D3(BJ)": 1.47}], "agreement": {"margin": 0.1, "all methods": {"on_each_member's_sign": {"agree": 2, "disagree": 0}, "on_each_pair's_order": {"agree": 1, "disagree": 0}}, "r²SCAN against r²SCAN+rVV10": {"on_each_member's_sign": {"agree": 2, "disagree": 0}, "on_each_pair's_order": {"agree": 1, "disagree": 0}, "mean_difference": 0.245, "mean_absolute_difference_as_percent_of_the_mean_size": 14.2, "mean_absolute_difference_in_changes_between_members_as_percent_of_their_mean_size": 6.0}, "rev-vdW-DF2 against r²SCAN+rVV10": {"on_each_member's_sign": {"agree": 2, "disagree": 0}, "on_each_pair's_order": {"agree": 1, "disagree": 0}, "mean_difference": -0.06, "mean_absolute_difference_as_percent_of_the_mean_size": 3.5, "mean_absolute_difference_in_changes_between_members_as_percent_of_their_mean_size": 16.0}, "PBE0-D3(BJ) against r²SCAN+rVV10": {"on_each_member's_sign": {"agree": 2, "disagree": 0}, "on_each_pair's_order": {"agree": 1, "disagree": 0}, "mean_difference": 0.03, "mean_absolute_difference_as_percent_of_the_mean_size": 1.7, "mean_absolute_difference_in_changes_between_members_as_percent_of_their_mean_size": 12.0}}}, {"quantity": "a typical barrier, in eV", "methods_and_checks": ["Plane-wave PAW DFT in VASP 6.6.1, at Γ, in periodic amorphous cells with no surface, which a learned potential quenched or annealed and DFT relaxed. The learned potential PET-MAD searched the bonds, and r²SCAN+rVV10 repeated a few. The other methods are single points at its structures. A molecule H–Y splits across a bond M–X, to give M–Y and X–H. It reacts, with no second one to help it, and energies have no zero-point term. A top is a path's highest saddle, and its barrier counts from the lowest minimum found before it, inside the film. A lowest value is among the few bonds that DFT repeated, and a typical one is a mean over about three near the potential's median. Energies over the free gas include the strain of making room in a cell of fixed volume, which a surface would spare, and which can outweigh the bonds' own energies in a dense film or for a large molecule. At a metal, Y usually ends among several cations, of which M is only one and needn't be the nearest, so a film's different bonds can give much the same products. In a silicate X may have no second Si, so that the reaction there cuts no bridge between two Si. These reactions missed our thin check against measurements: the lowest energies of reaction were about 1.1 eV (530%) too low, the measured ones lay between our lowest and typical ones, and one of three orders was wrong. In small molecules all four functionals put such tops about 0.2 eV (15%) under CCSD(T)'s, so their agreement doesn't bound the error. A typical value is also unsure by about 0.2 eV (11 to 27%), from the choice of bonds. In films with a metal, a harder search moved values by up to 0.4 eV (about half their size), and a large molecule's typical ones by far more."], "members": [{"member": "amorphous As₂Se₃", "note": "It's over 2 bonds. The potential found a path of this reaction's own at only 8 of 32 random bonds. A doubt at one of them: The path's stretches weren't all joined by saddles' own descents, so it may have a further hump. A doubt at one of them: The path's stretches weren't all joined by saddles' own descents, so it may have a further hump. The path's own end is only 0.14 eV under its top, so the way on to the products' lowest form may pass higher. ", "r²SCAN+rVV10": 2.22, "r²SCAN": 2.22, "rev-vdW-DF2": 2.09, "PBE0-D3(BJ)": 2.32}, {"member": "amorphous GeSe₂", "note": "It's over 3 bonds. The potential found a path of this reaction's own at only 15 of 30 random bonds. A doubt at one of them: The path's stretches weren't all joined by saddles' own descents, so it may have a further hump. A doubt at one of them: The path's stretches weren't all joined by saddles' own descents, so it may have a further hump. The path's own end is only 0.06 eV under its top, so the way on to the products' lowest form may pass higher. A doubt at one of them: With the gas taken from the path's start, the film relaxes to a form 0.52 eV over its first, so energies over the bare film may be too high by as much, and the barrier off by as much.", "r²SCAN+rVV10": 1.69, "r²SCAN": 1.68, "rev-vdW-DF2": 1.68, "PBE0-D3(BJ)": 1.65}], "agreement": {"margin": 0.1, "all methods": {"on_each_member's_sign": {"agree": 2, "disagree": 0}, "on_each_pair's_order": {"agree": 1, "disagree": 0}}, "r²SCAN against r²SCAN+rVV10": {"on_each_member's_sign": {"agree": 2, "disagree": 0}, "on_each_pair's_order": {"agree": 1, "disagree": 0}, "mean_difference": -0.005, "mean_absolute_difference_as_percent_of_the_mean_size": 0.3, "mean_absolute_difference_in_changes_between_members_as_percent_of_their_mean_size": 1.9}, "rev-vdW-DF2 against r²SCAN+rVV10": {"on_each_member's_sign": {"agree": 2, "disagree": 0}, "on_each_pair's_order": {"agree": 1, "disagree": 0}, "mean_difference": -0.07, "mean_absolute_difference_as_percent_of_the_mean_size": 3.6, "mean_absolute_difference_in_changes_between_members_as_percent_of_their_mean_size": 22.6}, "PBE0-D3(BJ) against r²SCAN+rVV10": {"on_each_member's_sign": {"agree": 2, "disagree": 0}, "on_each_pair's_order": {"agree": 1, "disagree": 0}, "mean_difference": 0.03, "mean_absolute_difference_as_percent_of_the_mean_size": 3.6, "mean_absolute_difference_in_changes_between_members_as_percent_of_their_mean_size": 26.4}}}, {"quantity": "a typical energy of reaction, in eV", "methods_and_checks": ["Plane-wave PAW DFT in VASP 6.6.1, at Γ, in periodic amorphous cells with no surface, which a learned potential quenched or annealed and DFT relaxed. The learned potential PET-MAD searched the bonds, and r²SCAN+rVV10 repeated a few. The other methods are single points at its structures. A molecule H–Y splits across a bond M–X, to give M–Y and X–H. It reacts, with no second one to help it, and energies have no zero-point term. A top is a path's highest saddle, and its barrier counts from the lowest minimum found before it, inside the film. A lowest value is among the few bonds that DFT repeated, and a typical one is a mean over about three near the potential's median. Energies over the free gas include the strain of making room in a cell of fixed volume, which a surface would spare, and which can outweigh the bonds' own energies in a dense film or for a large molecule. At a metal, Y usually ends among several cations, of which M is only one and needn't be the nearest, so a film's different bonds can give much the same products. In a silicate X may have no second Si, so that the reaction there cuts no bridge between two Si. These reactions missed our thin check against measurements: the lowest energies of reaction were about 1.1 eV (530%) too low, the measured ones lay between our lowest and typical ones, and one of three orders was wrong. In small molecules all four functionals put such tops about 0.2 eV (15%) under CCSD(T)'s, so their agreement doesn't bound the error. A typical value is also unsure by about 0.2 eV (11 to 27%), from the choice of bonds. In films with a metal, a harder search moved values by up to 0.4 eV (about half their size), and a large molecule's typical ones by far more."], "members": [{"member": "amorphous As₂Se₃", "note": "It's over 2 bonds. The potential found a path of this reaction's own at only 8 of 32 random bonds.", "r²SCAN+rVV10": 0.97, "r²SCAN": 1.24, "rev-vdW-DF2": 0.89, "PBE0-D3(BJ)": 0.91}, {"member": "amorphous GeSe₂", "note": "It's over 3 bonds. The potential found a path of this reaction's own at only 15 of 30 random bonds. A doubt at one of them: With the gas taken from the path's start, the film relaxes to a form 0.52 eV over its first, so energies over the bare film may be too high by as much, and the barrier off by as much.", "r²SCAN+rVV10": 1.26, "r²SCAN": 1.49, "rev-vdW-DF2": 1.24, "PBE0-D3(BJ)": 1.27}], "agreement": {"margin": 0.1, "all methods": {"on_each_member's_sign": {"agree": 2, "disagree": 0}, "on_each_pair's_order": {"agree": 1, "disagree": 0}}, "r²SCAN against r²SCAN+rVV10": {"on_each_member's_sign": {"agree": 2, "disagree": 0}, "on_each_pair's_order": {"agree": 1, "disagree": 0}, "mean_difference": 0.25, "mean_absolute_difference_as_percent_of_the_mean_size": 22.4, "mean_absolute_difference_in_changes_between_members_as_percent_of_their_mean_size": 13.8}, "rev-vdW-DF2 against r²SCAN+rVV10": {"on_each_member's_sign": {"agree": 2, "disagree": 0}, "on_each_pair's_order": {"agree": 1, "disagree": 0}, "mean_difference": -0.05, "mean_absolute_difference_as_percent_of_the_mean_size": 4.5, "mean_absolute_difference_in_changes_between_members_as_percent_of_their_mean_size": 20.7}, "PBE0-D3(BJ) against r²SCAN+rVV10": {"on_each_member's_sign": {"agree": 2, "disagree": 0}, "on_each_pair's_order": {"agree": 1, "disagree": 0}, "mean_difference": -0.025, "mean_absolute_difference_as_percent_of_the_mean_size": 3.1, "mean_absolute_difference_in_changes_between_members_as_percent_of_their_mean_size": 24.1}}}]}